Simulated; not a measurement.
{"formula": "EuNiGe", "space_group": "P2_1/c", "property": "orbital make-up of the electronic states", "method": {"name": "r²SCAN, with Löwdin's projections of the states", "program": "our DFT code", "known_error": "In our tests on 61 crystals, our DFT code and VASP agreed within 0.05 eV on a centre and 1 point on a share nine times in ten, but another choice of orbitals often changes a share by 10 to 60% of itself, and typically moves a centre by 0.1 eV, or by 0.3 for an early metal's d and 0.7 for a metal's p."}, "notes": ["Our DFT code projects the states on free atoms' orbitals, made orthogonal by Löwdin's method, and our own script averages over energy, so counts and shares are approximate.", "A shell's centre is the mean energy of the middle 80% of its filled states, over all its element's atoms, and its marks are the means around their 10% and 90% points. Its count includes its share of the bonds, so a formally empty shell has one too.", "Energies are from the Fermi level, and states are counted down to −12 eV, or −17 for Eu 5d, Ge 4s and Ge 4p. A shell may have gaps between its marks, so its centre is a mean and needn't be a level. Weight in a distant band can pull a mark far out, and the centre too.", "Densities of states are of both spins, and are converged to about 5%, except beside narrow peaks and in dips. Those at the Fermi level are averaged over about 0.1 eV, so beside a steep edge they take in its tail.", "The rest of the states lies in shells that aren't named, such as most elements' outer s, or in no orbital, as between the atoms. Most metals' empty p shells aren't projected on, so their neighbours' counts and shares take in part of that weight.", "The d shell of Eu is wide enough to take in part of the neighbours' states, so its weight in the filled states and at the Fermi level can be too high.", "These states are calculated without spin–orbit coupling, which would split Eu 4f.", "The remaining notes are on the crystal's structure and ground state.", "r²SCAN puts Eu's filled 4f levels too high, which narrows the gap of a compound of divalent Eu or closes it, and its volume can be 5% too small. It also binds trivalent Eu too weakly, by about 0.6 eV for each Eu atom beyond its usual error, in our test against measurement.", "r²SCAN can choose the wrong magnetic order in a metal."], "structure": {"cell": {"a": 6.101, "b": 6.156, "c": 7.513, "beta": 120.46}, "sites": [["Eu", "4e", 0.1975, 0.1394, 0.394], ["Ni", "4e", 0.3868, 0.5952, 0.3262], ["Ge", "4e", 0.2752, 0.6455, 0.5765]], "relaxed_in": "r²SCAN", "starting_structure": "a calculated one from the Materials Project"}, "values": {"filled_shells": {"Eu 5d": {"electrons_per_atom": 1.7, "centre_eV": -2.98, "lower_mark_eV": -8.7, "upper_mark_eV": -0.5}, "Eu 4f": {"electrons_per_atom": 6.8, "centre_eV": -0.33, "lower_mark_eV": -0.5, "upper_mark_eV": -0.2}, "Ni 3d": {"electrons_per_atom": 8.9, "centre_eV": -2.04, "lower_mark_eV": -3.3, "upper_mark_eV": -1.1}, "Ge 4s": {"electrons_per_atom": 1.4, "centre_eV": -8.89, "lower_mark_eV": -9.7, "upper_mark_eV": -5.7}, "Ge 4p": {"electrons_per_atom": 3.0, "centre_eV": -2.77, "lower_mark_eV": -4.5, "upper_mark_eV": -0.8}}, "states_at_the_fermi_level_per_eV_per_atom": 0.57, "mean_states_per_eV_per_atom_in_ranges_from_the_fermi_level": {"−1.5 to 0 eV": 2.14, "−0.3 to 0 eV": 3.12, "0 to 0.3 eV": 0.46, "0 to 1.5 eV": 0.55}, "shares_at_the_fermi_level_percent": {"Eu 4f": 46, "Ni 3d": 18, "Ge 4p": 16, "Eu 5d": 15, "Ge 4s": 1, "the rest": 5}, "states_at_the_fermi_level_per_eV_per_atom_of_its_element": {"Eu 5d": 0.26, "Eu 4f": 0.78, "Ni 3d": 0.3, "Ge 4s": 0.02, "Ge 4p": 0.27}}, "ground_state": {"method": "r²SCAN", "program": "our DFT code", "energy_above_hull_meV_per_atom": 0, "magnetic_order": "ferromagnetic"}, "notes_on_the_results": {"notes": ["Within 1.5 eV of the Fermi level the density of states, per eV and atom and averaged over about 0.1 eV, is highest (8.38) at −0.35 eV. It stays above half of that from −0.47 to −0.18 eV. Within 1.5 eV of the Fermi level it is lowest (0.44) at +0.15 eV."]}, "run_times": {"this_property": ["Our DFT code, r²SCAN single point with density of states (12 atoms, 6×6×6 k-mesh, 1,320-point k-mesh for the density of states, spin-polarised): 2.5 min on 16 vCPUs (AMD EPYC)."]}}